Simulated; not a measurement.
{"formula": "YCo9Si4", "space_group": "I4/mcm", "property": "vacancy", "of": {"defect": "Co vacancy", "site": ["Co", "4d", 0, 0.5, 0], "charge": 0}, "method": {"name": "r²SCAN supercell, relaxed in a fixed cell", "program": "dft", "known_error": "In 25 pure metals the vacancy's energy was 0.3 eV from the measured one on average and up to 1.1 eV off; no alloy or metallic compound was checked, and of magnetic compounds only two oxides, whose O vacancies were 0.3 and 0.9 eV too high."}, "notes": ["It is in a ferromagnetic supercell of 112 atoms that repeats every 10.8 Å.", "An element's sites are numbered in the order in which the structure lists them.", "The remaining notes are on the crystal's structure and ground state.", "r²SCAN puts the magnetic metals Cr, Fe and Co too low in energy beside many of their compounds, so one that has been made can seem unstable, most of all where that element is among its competing phases.", "r²SCAN can give a metal moments that are too large, or that the real one lacks, and can choose the wrong order."], "caution": "Some of these results are doubtful; see the notes after them.", "structure": {"cell": {"a": 7.645, "c": 11.542}, "sites": [["Y", "4a", 0, 0, 0.25], ["Co", "4d", 0, 0.5, 0], ["Co", "16k", 0.0685, 0.196, 0], ["Co", "16l", 0.1297, 0.6297, 0.3194], ["Si", "16l", 0.1672, 0.6672, 0.1247]], "relaxed_in": "r²SCAN", "starting_structure": "a calculated one from the Materials Project"}, "values": {"formation_energy_with_its_atom_put_in_its_element_eV": 0.75, "the_same_with_no_atom_moved_eV": 0.98, "element_as": "ferromagnetic fcc Co (space group Fm-3m, lower in r²SCAN than its usual form)", "change_of_net_moment_muB": 0.1}, "ground_state": {"method": "r²SCAN", "program": "dft", "energy_above_hull_meV_per_atom": 9, "magnetic_order": "ferromagnetic"}, "notes_on_the_results": {"notes": ["Of the sites that DFT relaxed, the cheapest is Co1.", "Relaxing moves the nearest atoms: 4 Si by 0.05 Å inwards; 8 Co by 0.06 Å inwards.", "A learned potential (PET-OMat) gave DFT its first guesses, and found no other low minimum by pushing the atoms around this vacancy. Also relaxed: Co2, 0.49 eV higher (its largest move is Co's 0.24 Å); Co3, 0.80 eV higher (its largest move is Si's 0.15 Å). That comparison is only on the relaxation's coarser k-points.", "The crystal lies above a mixture that has elemental Co, so Co's chemical potential in it may be above the element's, which would raise the energy by as much."]}, "run_times": {"this_property": ["Choice of a supercell: 1 s on 16 vCPUs (AMD EPYC).", "The learned potential PET-OMat, relaxations of a supercell with a vacancy (111 atoms, 3 defect positions): 65 s on 16 vCPUs (AMD EPYC).", "r²SCAN relaxation in a fixed cell, 4 runs (3×3×3 k-mesh, spin-polarised): from 4.1 min (111 atoms, 4 steps) to 13 min (111 atoms, 5 steps) on 16 vCPUs, summing to 25 min.", "r²SCAN single point, 6 runs (spin-polarised): from 31 s (28 atoms, 108 k-points) to 13 min (111 atoms, 108 k-points) on 16 vCPUs (Intel Xeon), summing to 36 min.", "Together these used 17 vCPU-hours.", "Its runs, timed or not, include those on the perfect crystal, but not any shared ones behind its element's energy."]}}